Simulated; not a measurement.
{"material": "amorphous Ti₀.₈Y₀.₂O₁.₉ on monolayer WSe₂", "family": "amorphous insulators on monolayer channels", "design": {"channel": "WSe2", "host": "Ti", "guest": "Y", "share": 0.2, "nitrogen": 0}, "what": "one periodic stack of amorphous Ti₀.₈Y₀.₂O₁.₉ and monolayer WSe₂, with two interfaces", "formula": "Ti32W12Y8H8O80Se24", "method": "A stack is periodic, with one perfect trigonal prismatic sheet of 12 formula units between the two faces of a film of the insulator. The film was melted and quenched alone by the learned potential PET-MAD, with every mass set to 25 u, and four hydrogens on each face, which extra anions balance (two H₂O in an oxide). Restraints kept it within 21 Å, the anions apart, and each hydrogen on an anion near its face. That potential, with D3's dispersion, laid the sheet on the film and set the stack's height. Then r²SCAN+rVV10 relaxed its atoms for up to about eight steps at Γ, and r²SCAN at one other k-point lined up the sheet and the film's middle by the potentials at their atoms. The insulator's edges are medians over 6 cells of the glass alone, which PET-MAD quenched and r²SCAN relaxed. They are from PBE0 with 1/ε∞ of exact exchange, in one snapshot of PET-MAD's zero-point and 300 K vibrations. The sheet is cut from the 2H crystal, as r²SCAN+rVV10 relaxes that. Its edges are the free sheet's in HSE06, each moved as spin–orbit coupling moves r²SCAN's. The code is our DFT code, but for the crystal, the spin–orbit shifts and the glass's ε∞, which are VASP's.", "check_against_measurements": {"summary": "This method failed its check, against 20 barriers for holes by photoemission on MoS₂ and WS₂ of one or more layers. A change of insulator was 1.31 eV off (root mean square), where 0.5 was allowed and predicting no change gives 1.28. The values were 1.0 eV off, and the worst, one each of TiO₂ and ZnO, 2.5 eV. Three changes of channel on silica were 0.95 eV off, against 0.57. Six conduction edges by internal photoemission were from 0.4 eV too low to 1.4 eV too high. These figures are from before hydrogen was tethered to the anions in the melt. The channel's gap, which the barrier for electrons subtracts, is unchecked, as are the density, the permittivity and the bonds.", "properties": {}}, "caveats": ["The barriers rest on the dipoles of the film's faces, which the potential and the assumed amount of hydrogen set, and the standard errors leave that out. The potential feels no long-range field, and nothing keeps a film unpolarised. So a stack's barriers are for the film's middle, between faces whose own can differ by 2 eV. An insulator that is grown on a sheet may meet it quite differently, and its screening of the sheet's gap isn't included.", "A stack has a gap if r²SCAN gives it over 0.3 eV at its one k-point. The others are averaged in, and the mean is unsound if they are the majority.", "By our own rule, a cell is partly crystallised if its cations' strongest Bragg peak is over half a perfect crystal's. Glassy ones have 0.15 to 0.4 of it, and some lie between.", "The hybrid's gaps of these glasses can miss those of real films by about 2 eV either way. Silica's is 9.9 eV against a measured 8.9 (Afanas'ev and Stesmans, 2000).", "The quick quench leaves defects in some films, such as molecules of water, or silicon with under four anions."], "this_stack": {"electron_barrier_ev": 0.436, "hole_barrier_ev": 2.725, "r2scan_gap_at_one_k_point_ev": 1.785}, "mean_of_all_stacks": {"electron_barrier_ev": 0.251, "hole_barrier_ev": 2.912, "percent_with_a_gap": 100.0}, "partly_crystallised": false, "strongest_bragg_peak_of_the_cations": 0.227, "closest_pair_across_without_hydrogen": {"atoms": "Se–O", "angstrom": 3.0}, "hydrogens_on_no_anion": 0, "oxygens_with_two_or_more_hydrogens": 0, "quench_ps": 14.1, "structure_from_learned_potential": {"lattice_angstrom": [[11.424, 0.0, 0.0], [-5.712, 9.894, 0.0], [0.0, 0.0, 24.203]], "sites_fractional": [["W", 0.1751, 0.6589, 0.0695], ["Se", 0.8417, 0.3256, 0.0009], ["Se", 0.842, 0.326, 0.1377], ["W", 0.3415, 0.9916, 0.07], ["Se", 0.0089, 0.6595, 0.0012], ["Se", 0.0091, 0.6587, 0.1389], ["W", 0.175, 0.1581, 0.0702], ["Se", 0.842, 0.8248, 0.0014], ["Se", 0.8419, 0.8258, 0.1391], ["W", 0.3419, 0.4909, 0.0696], ["Se", 0.0089, 0.1581, 0.001], ["Se", 0.0084, 0.1594, 0.1385], ["W", 0.5066, 0.8235, 0.0695], ["Se", 0.1756, 0.4918, 0.0008], ["Se", 0.175, 0.4908, 0.1374], ["W", 0.5073, 0.3238, 0.0703], ["Se", 0.1749, 0.9916, 0.0014], ["Se", 0.1755, 0.9922, 0.1391], ["W", 0.6753, 0.6594, 0.0704], ["Se", 0.3412, 0.3238, 0.0015], ["Se", 0.3419, 0.3251, 0.1387], ["W", 0.8432, 0.9918, 0.0698], ["Se", 0.5085, 0.6578, 0.0013], ["Se", 0.5071, 0.6575, 0.1386], ["W", 0.6746, 0.1593, 0.0694], ["Se", 0.3417, 0.8253, 0.0008], ["Se", 0.3411, 0.8244, 0.1385], ["W", 0.8431, 0.4928, 0.07], ["Se", 0.5078, 0.1582, 0.0009], ["Se", 0.5087, 0.1583, 0.1388], ["W", 0.0086, 0.8255, 0.0704], ["Se", 0.676, 0.4921, 0.0028], ["Se", 0.6748, 0.4916, 0.1387], ["W", 0.0081, 0.3248, 0.0692], ["Se", 0.6754, 0.9913, 0.0015], ["Se", 0.674, 0.9906, 0.1369], ["Ti", 0.7812, 0.4656, 0.6398], ["Ti", 0.2334, 0.3332, 0.7652], ["Ti", 0.5993, 0.3327, 0.3385], ["O", 0.0913, 0.6409, 0.3757], ["Y", 0.648, 0.8734, 0.6987], ["Ti", 0.1547, 0.7614, 0.4588], ["O", 0.3033, 0.8728, 0.4125], ["O", 0.221, 0.8775, 0.5185], ["O", 0.9486, 0.7632, 0.5455], ["O", 0.2979, 0.3112, 0.3646], ["O", 0.7042, 0.9636, 0.6083], ["O", 0.7777, 0.6175, 0.4625], ["O", 0.2962, 0.0255, 0.6851], ["O", 0.4557, 0.2955, 0.6954], ["O", 0.1654, 0.0193, 0.5771], ["O", 0.287, 0.5559, 0.3578], ["Y", 0.5608, 0.5391, 0.5335], ["O", 0.7295, 0.5207, 0.5767], ["O", 0.519, 0.0343, 0.653], ["Ti", 0.1411, 0.1385, 0.3557], ["O", 0.0658, 0.3252, 0.5391], ["O", 0.7375, 0.9759, 0.3367], ["O", 0.9997, 0.0929, 0.6573], ["Ti", 0.7466, 0.6129, 0.384], ["Y", 0.926, 0.4162, 0.4151], ["O", 0.8836, 0.2228, 0.4708], ["O", 0.4289, 0.8105, 0.3181], ["O", 0.011, 0.8537, 0.65], ["Ti", 0.5516, 0.5629, 0.8314], ["O", 0.6732, 0.2858, 0.6507], ["O", 0.9321, 0.4744, 0.5932], ["O", 0.705, 0.9112, 0.7886], ["O", 0.0204, 0.5964, 0.4845], ["O", 0.1777, 0.0033, 0.3455], ["Ti", 0.427, 0.4614, 0.3125], ["O", 0.4737, 0.6739, 0.83], ["Ti", 0.442, 0.8501, 0.4491], ["O", 0.5421, 0.6509, 0.3102], ["Ti", 0.9491, 0.21, 0.6898], ["Ti", 0.8737, 0.7281, 0.697], ["O", 0.9682, 0.0503, 0.5177], ["Ti", 0.5749, 0.7941, 0.3511], ["Ti", 0.5141, 0.4749, 0.6969], ["Ti", 0.4123, 0.3209, 0.4323], ["O", 0.6867, 0.2216, 0.4262], ["Ti", 0.9045, 0.3181, 0.5479], ["O", 0.8978, 0.7112, 0.3318], ["O", 0.7685, 0.7936, 0.6668], ["O", 0.697, 0.539, 0.6915], ["O", 0.7407, 0.9651, 0.4508], ["O", 0.5488, 0.3558, 0.4847], ["Ti", 0.0684, 0.7975, 0.3512], ["O", 0.8099, 0.3971, 0.4986], ["O", 0.2586, 0.1773, 0.778], ["Ti", 0.2914, 0.5378, 0.4331], ["O", 0.1713, 0.7459, 0.6242], ["O", 0.4518, 0.0829, 0.4886], ["O", 0.5093, 0.8955, 0.5185], ["Ti", 0.3083, 0.0843, 0.5248], ["O", 0.5644, 0.4749, 0.3796], ["O", 0.773, 0.4509, 0.3626], ["O", 0.2085, 0.8193, 0.3009], ["O", 0.5204, 0.385, 0.2835], ["O", 0.5534, 0.9742, 0.8744], ["O", 0.2374, 0.4708, 0.8034], ["O", 0.2931, 0.438, 0.7039], ["Ti", 0.3753, 0.5841, 0.6302], ["O", 0.3979, 0.4668, 0.4628], ["Y", 0.3975, 0.0022, 0.3414], ["O", 0.4384, 0.6322, 0.5566], ["O", 0.7698, 0.1083, 0.701], ["O", 0.5875, 0.1787, 0.2995], ["O", 0.7016, 0.7763, 0.5375], ["O", 0.729, 0.7588, 0.3886], ["O", 0.2726, 0.1847, 0.4742], ["O", 0.1662, 0.5692, 0.2625], ["Y", 0.8955, 0.9352, 0.596], ["O", 0.4901, 0.7294, 0.4192], ["Ti", 0.037, 0.2126, 0.4802], ["O", 0.802, 0.1695, 0.2462], ["O", 0.9335, 0.5957, 0.6802], ["O", 0.4601, 0.4423, 0.778], ["Y", 0.8699, 0.8749, 0.4599], ["O", 0.8811, 0.2351, 0.3594], ["Ti", 0.2406, 0.6763, 0.3238], ["O", 0.6961, 0.1829, 0.5519], ["Ti", 0.5544, 0.8619, 0.8198], ["O", 0.4253, 0.1886, 0.5822], ["O", 0.4588, 0.2121, 0.3821], ["O", 0.0244, 0.0955, 0.4125], ["Ti", 0.6179, 0.2341, 0.4908], ["O", 0.4733, 0.4875, 0.6227], ["O", 0.4482, 0.8303, 0.7569], ["Ti", 0.107, 0.84, 0.5851], ["O", 0.2012, 0.5221, 0.6156], ["O", 0.4984, 0.6441, 0.7104], ["Ti", 0.7391, 0.0859, 0.4095], ["O", 0.7288, 0.657, 0.8203], ["Ti", 0.8641, 0.577, 0.5182], ["O", 0.5516, 0.9797, 0.3957], ["O", 0.1235, 0.3934, 0.4355], ["O", 0.0374, 0.1349, 0.297], ["O", 0.0412, 0.8209, 0.4275], ["O", 0.5115, 0.4652, 0.8943], ["O", 0.0587, 0.2058, 0.75], ["Ti", 0.5706, 0.8179, 0.5638], ["O", 0.4636, 0.7772, 0.6353], ["Ti", 0.8755, 0.1269, 0.3053], ["O", 0.9528, 0.832, 0.7547], ["Y", 0.1053, 0.0274, 0.7152], ["O", 0.3129, 0.433, 0.2564], ["O", 0.8877, 0.2293, 0.6143], ["Ti", 0.4556, 0.165, 0.6528], ["O", 0.0027, 0.3938, 0.6948], ["Ti", 0.6983, 0.1286, 0.6244], ["Ti", 0.3457, 0.611, 0.7556], ["Y", 0.3357, 0.8535, 0.6824], ["O", 0.2275, 0.6385, 0.7144], ["Ti", 0.0787, 0.5471, 0.6557], ["O", 0.276, 0.6775, 0.4668], ["H", 0.7632, 0.1081, 0.2153], ["H", 0.1299, 0.6037, 0.2351], ["H", 0.2522, 0.4698, 0.2553], ["H", 0.6601, 0.1803, 0.2774], ["H", 0.6253, 0.0639, 0.8824], ["H", 0.8119, 0.7343, 0.8064], ["H", 0.3525, 0.2034, 0.7734], ["H", 0.579, 0.4663, 0.9188]]}, "structure_after_r2scan": {"lattice_angstrom": [[11.424, 0.0, 0.0], [-5.712, 9.894, 0.0], [0.0, 0.0, 24.203]], "sites_fractional": [["W", 0.183, 0.6452, 0.0704], ["Se", 0.8492, 0.3119, 0.0009], ["Se", 0.851, 0.3142, 0.1387], ["W", 0.3497, 0.9777, 0.071], ["Se", 0.017, 0.6461, 0.0015], ["Se", 0.0164, 0.6446, 0.1398], ["W", 0.1828, 0.1452, 0.0711], ["Se", 0.8496, 0.8114, 0.0018], ["Se", 0.8495, 0.8118, 0.1402], ["W", 0.3503, 0.4774, 0.0705], ["Se", 0.0166, 0.1442, 0.0013], ["Se", 0.0161, 0.1458, 0.1399], ["W", 0.5139, 0.8096, 0.0707], ["Se", 0.1836, 0.4783, 0.0013], ["Se", 0.1824, 0.4766, 0.1384], ["W", 0.5146, 0.3103, 0.0711], ["Se", 0.1828, 0.9782, 0.0022], ["Se", 0.183, 0.9783, 0.1401], ["W", 0.6823, 0.6461, 0.0711], ["Se", 0.3485, 0.3101, 0.0017], ["Se", 0.3495, 0.3114, 0.1404], ["W", 0.8509, 0.9782, 0.0707], ["Se", 0.5158, 0.6453, 0.0016], ["Se", 0.5148, 0.6438, 0.1403], ["W", 0.683, 0.1464, 0.0705], ["Se", 0.3491, 0.8115, 0.0014], ["Se", 0.3486, 0.8106, 0.1401], ["W", 0.8508, 0.4791, 0.0703], ["Se", 0.5154, 0.1446, 0.0017], ["Se", 0.5163, 0.1448, 0.1401], ["W", 0.0159, 0.8114, 0.0711], ["Se", 0.6828, 0.4785, 0.003], ["Se", 0.683, 0.4783, 0.1396], ["W", 0.0154, 0.3107, 0.0698], ["Se", 0.6828, 0.9777, 0.0022], ["Se", 0.6819, 0.9769, 0.1383], ["Ti", 0.7803, 0.4715, 0.6397], ["Ti", 0.232, 0.3382, 0.7646], ["Ti", 0.5955, 0.3353, 0.3384], ["O", 0.0909, 0.6444, 0.3751], ["Y", 0.6449, 0.8793, 0.6995], ["Ti", 0.1538, 0.7662, 0.4583], ["O", 0.3007, 0.8783, 0.4122], ["O", 0.2197, 0.8828, 0.5183], ["O", 0.9468, 0.7686, 0.5446], ["O", 0.2944, 0.3126, 0.3649], ["O", 0.7015, 0.9675, 0.6085], ["O", 0.7742, 0.6217, 0.4626], ["O", 0.2949, 0.0304, 0.6838], ["O", 0.4566, 0.3011, 0.6953], ["O", 0.1643, 0.0245, 0.5772], ["O", 0.2884, 0.5584, 0.3575], ["Y", 0.5588, 0.544, 0.5334], ["O", 0.7283, 0.5254, 0.5765], ["O", 0.519, 0.0396, 0.6534], ["Ti", 0.138, 0.1406, 0.3548], ["O", 0.0636, 0.331, 0.5382], ["O", 0.7342, 0.9775, 0.3362], ["O", 0.9982, 0.0977, 0.6563], ["Ti", 0.7433, 0.6149, 0.384], ["Y", 0.9225, 0.4197, 0.4146], ["O", 0.8798, 0.2256, 0.4706], ["O", 0.4277, 0.8138, 0.3196], ["O", 0.0079, 0.8587, 0.6491], ["Ti", 0.5521, 0.5694, 0.8313], ["O", 0.6742, 0.291, 0.6506], ["O", 0.9323, 0.4798, 0.5932], ["O", 0.7008, 0.9178, 0.7892], ["O", 0.0163, 0.5996, 0.4824], ["O", 0.1753, 0.0059, 0.3449], ["Ti", 0.4209, 0.4631, 0.3122], ["O", 0.4729, 0.6786, 0.8295], ["Ti", 0.4403, 0.8531, 0.448], ["O", 0.54, 0.6523, 0.3095], ["Ti", 0.9485, 0.2145, 0.6894], ["Ti", 0.8736, 0.7345, 0.6971], ["O", 0.9638, 0.0539, 0.5176], ["Ti", 0.5751, 0.7946, 0.351], ["Ti", 0.5131, 0.4796, 0.697], ["Ti", 0.4098, 0.3244, 0.4321], ["O", 0.6856, 0.2277, 0.4262], ["Ti", 0.9033, 0.324, 0.5478], ["O", 0.8955, 0.7135, 0.3321], ["O", 0.7664, 0.7994, 0.6685], ["O", 0.6961, 0.5432, 0.6904], ["O", 0.7408, 0.9689, 0.4489], ["O", 0.5474, 0.3609, 0.4846], ["Ti", 0.0666, 0.7991, 0.3506], ["O", 0.8079, 0.4016, 0.4993], ["O", 0.2575, 0.1823, 0.7774], ["Ti", 0.2874, 0.5396, 0.4324], ["O", 0.1702, 0.7517, 0.6238], ["O", 0.4512, 0.0872, 0.4893], ["O", 0.5085, 0.8991, 0.5174], ["Ti", 0.3077, 0.0892, 0.5249], ["O", 0.5607, 0.4776, 0.3802], ["O", 0.7695, 0.4551, 0.3634], ["O", 0.2084, 0.8219, 0.3009], ["O", 0.5145, 0.3855, 0.2843], ["O", 0.5401, 0.9729, 0.8749], ["O", 0.2353, 0.4767, 0.8022], ["O", 0.2901, 0.439, 0.7027], ["Ti", 0.3725, 0.5886, 0.6301], ["O", 0.3942, 0.4698, 0.4627], ["Y", 0.3947, 0.0054, 0.3402], ["O", 0.4356, 0.6362, 0.5562], ["O", 0.7692, 0.1128, 0.7006], ["O", 0.5848, 0.1806, 0.3003], ["O", 0.6994, 0.7806, 0.5379], ["O", 0.7272, 0.7626, 0.388], ["O", 0.2709, 0.1873, 0.4742], ["O", 0.1679, 0.5724, 0.2614], ["Y", 0.8912, 0.9381, 0.5957], ["O", 0.4897, 0.7333, 0.4194], ["Ti", 0.0324, 0.2155, 0.4794], ["O", 0.7918, 0.1648, 0.2462], ["O", 0.9339, 0.6015, 0.6801], ["O", 0.4575, 0.4499, 0.7776], ["Y", 0.8699, 0.879, 0.4591], ["O", 0.8774, 0.2373, 0.3593], ["Ti", 0.2407, 0.6802, 0.3226], ["O", 0.6942, 0.1863, 0.5516], ["Ti", 0.5496, 0.8669, 0.8205], ["O", 0.4245, 0.1945, 0.5825], ["O", 0.4564, 0.2151, 0.3825], ["O", 0.0237, 0.0988, 0.4126], ["Ti", 0.6166, 0.2393, 0.4909], ["O", 0.4728, 0.4936, 0.6228], ["O", 0.4459, 0.8341, 0.7565], ["Ti", 0.1059, 0.8454, 0.5846], ["O", 0.1989, 0.5267, 0.6147], ["O", 0.4947, 0.6481, 0.7096], ["Ti", 0.7359, 0.0903, 0.409], ["O", 0.7263, 0.6623, 0.8142], ["Ti", 0.8627, 0.5825, 0.5176], ["O", 0.5488, 0.9857, 0.3962], ["O", 0.1192, 0.396, 0.4343], ["O", 0.0324, 0.1352, 0.2968], ["O", 0.0394, 0.8244, 0.4267], ["O", 0.5201, 0.4752, 0.8945], ["O", 0.0576, 0.2096, 0.7494], ["Ti", 0.5673, 0.8213, 0.5637], ["O", 0.4604, 0.7819, 0.6351], ["Ti", 0.871, 0.1285, 0.3048], ["O", 0.9552, 0.8405, 0.754], ["Y", 0.1057, 0.0343, 0.7142], ["O", 0.3054, 0.4321, 0.2569], ["O", 0.8868, 0.2341, 0.6138], ["Ti", 0.4557, 0.1699, 0.6529], ["O", 0.001, 0.3983, 0.6946], ["Ti", 0.6976, 0.1335, 0.6243], ["Ti", 0.3453, 0.6169, 0.7557], ["Y", 0.3348, 0.8587, 0.6823], ["O", 0.2263, 0.6432, 0.7135], ["Ti", 0.0777, 0.5524, 0.656], ["O", 0.2728, 0.6811, 0.4655], ["H", 0.7495, 0.0999, 0.2164], ["H", 0.1312, 0.6028, 0.2324], ["H", 0.2465, 0.4715, 0.2539], ["H", 0.6552, 0.1813, 0.2769], ["H", 0.6071, 0.0565, 0.8911], ["H", 0.8109, 0.7437, 0.8046], ["H", 0.3517, 0.2078, 0.7766], ["H", 0.5868, 0.4714, 0.9179]]}, "definitions": "The barrier for holes is the channel's valence edge less the insulator's, and that for electrons is the insulator's conduction edge less the channel's. By our own rule, the glass's valence edge passes over one filled level for every 20 anions, which in oxides usually puts it 0.2 to 0.7 eV under the highest, and with nitrogen can put it further. Its conduction edge passes over up to as many empty levels that are spread over fewer than ten atoms.", "run_times": ["r²SCAN and HSE06 on the channel in our DFT code, 2 runs (3 to 12 atoms): 24 to 45 s each on 16 vCPUs (AMD EPYC, Intel Xeon).", "melt, quench and vibrations of the glass with PET-MAD, 6 runs (116 atoms): 1,840 to 1,941 s each on 4 vCPUs (AMD EPYC).", "r²SCAN relaxation of the glass in our DFT code, 6 runs (116 atoms): 172 to 366 s each on 16 vCPUs (AMD EPYC).", "levels of the glass in our DFT code, once with HSE06 and twice with dielectric-dependent PBE0, 6 runs (116 atoms): 298 to 775 s each on 16 vCPUs (AMD EPYC, Intel Xeon).", "melt and quench of the film with PET-MAD, 16 runs (128 atoms): 1,199 to 2,497 s each on 4 vCPUs (AMD EPYC, Intel Xeon).", "relaxation of the sheet on the film with PET-MAD and D3, 16 runs (164 atoms): 363 to 885 s each on 4 vCPUs (AMD EPYC, Intel Xeon).", "r²SCAN+rVV10 relaxation of the stack in our DFT code, 16 runs (164 atoms): 93 to 292 s each on 16 vCPUs (AMD EPYC, Intel Xeon)."]}